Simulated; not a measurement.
{"material": "amorphous Zn₄₀Si₃₆B₂₄ oxide", "family": "silicate glasses and oxynitrides", "design": {"base": "Si", "second": "Zn", "second_percent": 40, "third": "B", "third_percent": 24, "fourth": null, "fourth_percent": 0, "nitrogen": 0}, "nominal_atomic_percent": {"B": 9.68, "O": 59.68, "Si": 14.52, "Zn": 16.13}, "method": "The learned potential PET-MAD-S 1.6 cooled 6 melts of about 102 atoms (starting temperature 3800 to 4300 K) at 100 to 120 K/ps, with its pressure corrected to DFT's, to 45% of their starting temperature, and then to 300 K in a few ps. r²SCAN+rVV10 then relaxed each glass's atoms and volume at 0 K. Springs kept the hot anions from pairing. So fast a quench leaves more disorder than a real glass has, and the composition may really crystallise or unmix. VASP then calculated the cells in r²SCAN+rVV10 at one k-point, without spin. A cell counts as relaxed if no force is over 0.15 eV/Å. A learned potential proposes how the ions follow a strain or a field, and directions in which it slides are pinned. That can leave one cell's modulus a fifth too high. The moduli are Voigt's averages, an upper bound. Neighbours are counted within 1.32 times the cation's usual distance to its three nearest anions, and their means are over the cations. The mean bond length averages each kind of bond's median. The formation energy is from the elements' crystals and molecules, whose runs had their own cutoff and k-meshes, with no correction. The electrons' responses are plain r²SCAN's. The spectrum is of independent electrons on a finer mesh, with the empty bands raised by HSE06's shift. Tauc's line is fitted where α is 30,000 to 200,000 per cm, and no gap is given where it ends well below the cells' lowest transitions. The index is at 633 nm, from ε∞ in a finite field, with that spectrum's dispersion.", "check_against_measurements": {"summary": "Against measurements on dense films and bulk glasses of oxides and oxynitrides, this method's mean error, and its root-mean-square error in a change, were: density 1% low and 5% (45 cases); Young's modulus 18% low and 21% (29 cases); index 1% high and 3% (34 cases); dielectric constant κ 3% low and 37% (76 cases); Tauc gap 13% low and 23% (31 cases, and 1 with no value). Over amorphous materials of all sorts, they were 1% high and 2% for 50 bond lengths, and 1% high and 13% for 53 coordination numbers. No formation energy or thermal conductivity was compared.", "properties": {"density": {"bar": "met", "least_change_taken_as_resolved": "12%"}, "Young's modulus": {"bar": "missed, with an error in a change of 21% (23% among films), against a bar of 11% and 64% for predicting no change", "least_change_taken_as_resolved": "26%"}, "refractive index": {"bar": "missed, with an error in a change of 4.1% among films, against a bar of 3.5% and 19% for predicting no change", "least_change_taken_as_resolved": "7%"}, "dielectric constant κ": {"bar": "missed, with an error in a change of 37% (45% among films), against a bar of 15% and 90% for predicting no change", "least_change_taken_as_resolved": "57%"}, "Tauc gap": {"bar": "missed, with an error in a change of 23%, against a bar of 9% and 39% for predicting no change", "least_change_taken_as_resolved": "26%"}, "mean bond length": {"bar": "missed, with an error in a change of 2.7% among films, against a bar of 2% and 22% for predicting no change", "least_change_taken_as_resolved": "4%"}, "mean coordination number": {"bar": "missed, with an error in a change of 13% (15% among films), against a bar of 10% and 69% for predicting no change", "least_change_taken_as_resolved": "17%"}}}, "density_g_per_cm3": {"mean": 3.295, "standard_error": 0.091, "cells": 6}, "youngs_modulus_gpa": {"mean": 66.718, "standard_error": 2.991, "cells": 4}, "refractive_index": {"mean": 1.609, "standard_error": 0.02, "cells": 4}, "static_dielectric_constant": {"mean": 6.333, "standard_error": 0.361, "cells": 4}, "mean_coordination": {"mean": 3.915, "standard_error": 0.039, "cells": 6}, "mean_bond_length_angstrom": {"mean": 1.743, "standard_error": 0.005, "cells": 6}, "formation_energy_ev_per_atom": {"mean": -2.394, "standard_error": 0.006, "cells": 6}, "reuss_lower_bound_on_youngs_modulus_gpa": 59.694, "neighbours": {"B": {"O": {"number": 3.067, "median_distance_angstrom": 1.376}}, "O": {"B": {"number": 0.501, "median_distance_angstrom": 1.376}, "Si": {"number": 0.973, "median_distance_angstrom": 1.623}, "Zn": {"number": 1.172, "median_distance_angstrom": 1.999}}, "Si": {"O": {"number": 4.011, "median_distance_angstrom": 1.623}}, "Zn": {"O": {"number": 4.343, "median_distance_angstrom": 1.999}}}, "notes_on_the_results": {"remarks": ["Cell 2 gave no elastic constants. They came out unstable, which this method's noise can cause.", "Cell 6 gave no elastic constants. They came out unstable, which this method's noise can cause.", "HSE06's highest filled and lowest empty levels at Γ, which may be a defect's, lie 4.88, 4.77, 5.02, 4.94 eV apart in the cells. It puts the six levels on each side of the gap 1.34 eV further apart, on average, than r²SCAN does.", "No Tauc gap is given, since the fitted line ends below the cells' lowest transitions.", "The cells' own indices are 1.634, 1.547, 1.632, 1.622, and those cells' mean density is 3.210 g/cm³."]}, "run_times": ["melt and quench on the learned potential PET-MAD-S 1.6 (with VASP's single points, to correct its pressure), 6 runs (99 to 104 atoms): 2,519 to 3,874 s each on 16 vCPUs (AMD EPYC, Intel Xeon).", "r²SCAN+rVV10 relaxation in VASP, 6 runs (99 to 104 atoms): 767 to 1,402 s each on 16 vCPUs (AMD EPYC, Intel Xeon).", "r²SCAN response to a field in VASP, 4 runs (99 to 104 atoms): 832 to 2,405 s each on 16 vCPUs (AMD EPYC, Intel Xeon).", "r²SCAN+rVV10 force constants in VASP, 4 runs (99 to 104 atoms): 878 to 1,992 s each on 16 vCPUs (AMD EPYC, Intel Xeon).", "r²SCAN+rVV10 elastic constants in VASP, 4 runs (99 to 104 atoms): 1,532 to 3,257 s each on 16 vCPUs (AMD EPYC, Intel Xeon).", "HSE06 levels in VASP, 4 runs (99 to 104 atoms): 125 to 298 s each on 16 vCPUs (AMD EPYC, Intel Xeon).", "r²SCAN optical spectrum in VASP, 4 runs (99 to 104 atoms): 1,178 to 1,957 s each on 16 vCPUs (AMD EPYC, Intel Xeon).", "r²SCAN response to a field in VASP (again, by damped steps, as the Born charges had missed their sum rule) (102 atoms): 1,394 s on 16 vCPUs (Intel Xeon).", "r²SCAN+rVV10 elastic constants in VASP, with no result, 2 runs: 2,158 to 3,106 s each on 16 vCPUs (AMD EPYC, Intel Xeon)."]}